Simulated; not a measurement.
{"formula": "Mn2Ir5SiB2", "space_group": "P4/mbm", "property": "Mössbauer parameters", "of": {"nucleus": "193Ir"}, "method": {"name": "r²SCAN", "program": "dft", "known_error": "These runs use the DFT code's usual PAW data, as the ground state did."}, "notes": ["The hyperfine field rests on the calculated magnetic order, leaves out its orbital and dipolar parts, which can be as large, and isn't given as a value. It has hardly been tested at this nucleus, and may be several times off.", "Spin–orbit coupling is left out, which can move the gradients at and beside Ir. In our tests it moved some heavy elements' by next to nothing, and Bi's in Bi₂Se₃ by over half.", "The gradients are those of the magnetic state, whose order, uneven filling of the orbitals or slight distortion can give a site a gradient or an asymmetry that the structure's symmetry forbids.", "The remaining notes are on the crystal's structure and ground state.", "r²SCAN can give a metal moments that are too large, or that the real one lacks, and can choose the wrong order."], "caution": "Some of these results are doubtful; see the notes after them.", "values": {"sites": {"Ir1": {"isomer_shift_mm_per_s": -0.2, "quadrupole_splitting_mm_per_s": -0.74, "Vzz_1e21_V_per_m2": -4.77, "asymmetry": 0.03, "Vzz_axis": "at right angles to c", "contact_hyperfine_field_T": null}, "Ir2": {"isomer_shift_mm_per_s": -0.57, "quadrupole_splitting_mm_per_s": 0.48, "Vzz_1e21_V_per_m2": 2.85, "asymmetry": 0.78, "Vzz_axis": "at right angles to c", "contact_hyperfine_field_T": null}}, "mean_isomer_shift_mm_per_s": -0.5}, "structure": {"cell": {"a": 9.32, "c": 2.874}, "sites": [["Mn", "4g", 0.176, 0.676, 0], ["Ir", "2c", 0, 0.5, 0.5], ["Ir", "8j", 0.0715, 0.2086, 0.5], ["Si", "2a", 0, 0, 0], ["B", "4g", 0.3736, 0.8736, 0]], "relaxed_in": "r²SCAN", "starting_structure": "a calculated one from the Alexandria database"}, "ground_state": {"method": "r²SCAN", "program": "dft", "energy_above_hull_meV_per_atom": 0, "magnetic_order": "antiferromagnetic"}, "notes_on_the_results": {"notes": ["The parameters are for atoms at rest. Velocities are for the γ ray of 73 keV. The splitting has the sign of eQVzz, for the ground level's tabulated quadrupole moment Q of +751 mb (Stone, IAEA, INDC(NDS)-0833, 2021). A site's number counts its element's sites in the structure's order.", "At Ir1, a coarser mesh of k-points changes the quadrupole splitting by 0.06 mm/s.", "At Ir1 the calculation gives a contact hyperfine field of zero.", "At Ir2, a coarser mesh of k-points changes the quadrupole splitting by 0.07 mm/s.", "At Ir2 the calculation gives a contact hyperfine field of zero.", "By Löwdin's projections in the DFT code, Ir1's d orbitals hold 7.95 electrons, and dxy + dx²−y² − (dxz + dyz)/2 − dz² is +0.22, with z along the axis of Vzz; Ir2's d orbitals hold 8.05 electrons, and dxy + dx²−y² − (dxz + dyz)/2 − dz² is −0.06, with z along the axis of Vzz. These counts move charge from anions to cations, so they compare only between sites with like neighbours, and to about 0.03 electron. A positive imbalance makes Vzz more positive, but uneven p orbitals, which aren't counted, often outweigh it.", "The isomer shift is against Ir metal, from the density at the nucleus by a straight line that is fitted to the measured shifts of 7 sites. So few sites make the known error itself unsure, and five of them are complex ions, which we calculated in salts of our own choice."]}, "run_times": {"this_property": ["r²SCAN single point with electric field gradients (40 atoms, 192 k-points, spin-polarised): 2.7 min on 16 vCPUs (Intel Xeon).", "r²SCAN single point with electric field gradients on a coarser k-mesh as a check (40 atoms, 175 k-points, spin-polarised): 84 s on 16 vCPUs (Intel Xeon).", "r²SCAN single point (40 atoms, 180 k-points, spin-polarised): 2.7 min on 16 vCPUs (Intel Xeon).", "Together these used 1.8 vCPU-hours."]}}